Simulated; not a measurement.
{"film": "amorphous Ga–Zn oxide (Ga:Zn = 2:1)", "defect": "an oxygen vacancy", "method": "Plane-wave PAW DFT in VASP 6.6.1, with the potentials In_d, Ga_d_GW, Zn, O and H, at 450 eV, in a periodic amorphous cell of about 72 metal atoms, made self-consistent at the one k-point (¼, ¼, ¼). Each run begins with a rough one in PBEsol, which in a charged cell gives a BRMIX warning, as it starts from neutral atoms. Every run is a single point at a structure that r²SCAN relaxed in our DFT code, in a cell that a learned potential had quenched. A defect's structure is a minimum from a search about one site. It needn't be the lowest there, nor its charge the stable one. The cell has one defect for about 100 O, and a uniform background cancels any charge. Its O are matched to the perfect film's by the least movement, which also names any vacant site, and a distance from the defect is from the nearest of that site and its H. The O K edge is the absorption of X-rays by one O's 1s electron, in the dipole approximation, as the mean of three polarisations. The cell is made self-consistent, without spin, with a whole 1s electron or half of one taken from that O and from the cell, in the meta-GGA r²SCAN or LAK. With that density held, the empty levels are found at four special k-points. A line's energy is its level, plus the cost in total energy of the whole hole in the same functional, plus one constant for each method, which puts crystalline ZnO's highest peak at 537.6 eV, the median of seven published spectra, which span 1.1 eV. Lines are Gaussians, 1 eV wide at half height, and there are no vibrations or excitations of a second electron. Everything is for 528 to 548 eV. The edge is where the cross-section first reaches 0.25 Mb, the mean energy is weighted by it, and a peak is a maximum that stands out by 3% of the highest. An initial-state shift is the depth of r²SCAN's 1s level with no hole, less the mean in the perfect cell. For that, the levels of the half of the atoms that lie furthest from the defect are aligned with the perfect cell's. The O is the hydroxyl's, or at a vacancy the one within 4 Å whose level the vacancy changes most, up or down. It's compared with the O at the same site of the perfect film. A film's spectrum would be the mean over all its O. In, Ga and Zn count as bonded to O within 2.65, 2.35 and 2.5 Å, and to H within 2.45, 2.2 and 2.25, and H to O within 1.3.", "film's_making": "The film is modelled by 8 cubic, periodic and stoichiometric cells of 168 atoms, with no surface and no hydrogen of their own. A learned potential cooled each from a melt, at 10 K/ps from 1,900 to 700 K, at no pressure. r²SCAN relaxed the cells to zero pressure, though a cube keeps a shear stress of about 1 GPa, and aged them: it put a vacancy (neutral, and +2) or a proton at each O, or a hydride beside each metal atom, relaxed, undid that and relaxed again, and kept any form that was over 0.04 eV lower with no O–O or metal–metal bond. A wider search can still find lower ones. A sputtered or ALD film isn't made so, and its structure may differ.", "known_errors": "At three sites in r²SCAN with a whole hole, a 3×3×3 mesh in place of the four k-points changed the cross-section by 1% on average, and moved the edge and peaks by at most 0.1 eV, though a faint peak can come or go. No larger cell was tried, and no second code has repeated a spectrum.", "lab_check": "Six measured peaks of crystalline β-Ga₂O₃, In₂O₃ and Mg(OH)₂ were compared with our nearest ones. On the scale that we had fixed beforehand, from the highest peaks of ZnO and MgO, r²SCAN's with a whole hole were 1.0 eV off on average, or 30% of the peaks' spacing, which misses our bar of 15%. That matched different peaks of MgO, so after seeing the spectra we set the scale here on ZnO alone. On it the miss is 0.5 eV (15%) with a whole hole in either functional, which is no fresh test. Half a hole does as well on the oxides, but gives no separate first peak in the hydroxide. The heights weren't checked, and we found no measured spectrum of a film like these or of a defect.", "series": "O K edges: oxygen vacancies in amorphous Ga–Zn oxide (Ga:Zn = 2:1)", "cell": {"name": "cell 6, site 79", "atoms_with_no_defect": "Ga48 Zn24 O96", "side_Å": 12.84, "film's_density_g/cm³": 5.08}, "charge": "0", "metals_about_the_vacant_site_in_the_perfect_film": "Ga3", "atoms_within_4_Å_of_the_defect_or_described_below,_by_their_numbers_in_this_cell,_xyz_in_Å": "the vacant site: 0.00 0.00 0.00; Ga 24: 0.37 1.10 -0.70; Ga 40: 1.54 -0.98 -0.50; O 101: -0.04 2.32 0.67; O 128: 0.50 -0.75 2.39; Ga 35: -1.29 -0.53 2.30; O 79: -0.54 1.70 -2.24; O 136: -2.82 0.63 -0.47; O 157: 2.09 1.77 -1.06; O 121: 2.86 -0.78 0.81; O 135: -2.24 -1.69 1.27; O 120: -1.59 -2.07 -1.81; Zn 49: -2.88 -1.39 -0.56; O 90: 1.73 -2.77 -0.97; O 105: 2.58 -0.71 -2.22; Ga 20: 1.75 0.51 2.98; Ga 8: -2.37 1.65 -1.98; O 160: -1.65 1.19 2.86; Ga 38: -1.21 2.92 2.13; Ga 32: 2.76 1.07 -2.62; Zn 68: -1.65 -1.06 -3.45", "O": "atom 157", "is": "the most changed O within 4 Å", "neighbours_(and_how_many_O_each_metal_has)": "Ga at 1.84 Å (4 O), Ga at 1.88 Å (3 O), Zn at 1.94 Å (4 O)", "from_the_defect_Å": 2.94, "in_the_perfect_film": "Ga at 1.81 Å (4 O), Ga at 1.86 Å (4 O), Zn at 1.99 Å (4 O)", "moved_from_there_Å": 0.15, "initial-state_shift_in_r²SCAN_eV": -0.7, "of_which_the_change_from_the_perfect_film_eV": -0.8, "absorption_in_the_perfect_film": {"cross-section_in_Mb_at_every_0.5_eV_from_528_eV": {"r²SCAN, whole hole": "0.00 0.00 0.00 0.00 0.00 0.00 0.00 0.02 0.07 0.16 0.31 0.52 0.70 0.76 0.72 0.74 0.91 1.15 1.32 1.38 1.24 1.07 0.88 0.70 0.57 0.51 0.46 0.39 0.36 0.34 0.32 0.33 0.32 0.31 0.34 0.37 0.37 0.35 0.34 0.30 0.29", "r²SCAN, half a hole": "0.00 0.00 0.00 0.00 0.00 0.00 0.01 0.03 0.09 0.17 0.29 0.42 0.54 0.61 0.61 0.62 0.68 0.81 1.14 1.58 1.65 1.50 1.30 1.04 0.88 0.79 0.68 0.58 0.50 0.46 0.45 0.43 0.40 0.42 0.45 0.46 0.44 0.41 0.37 0.35 0.36", "LAK, whole hole": "0.00 0.00 0.00 0.00 0.00 0.00 0.01 0.03 0.09 0.18 0.33 0.52 0.66 0.71 0.70 0.77 0.93 1.12 1.28 1.33 1.19 1.01 0.83 0.65 0.54 0.49 0.44 0.37 0.35 0.32 0.31 0.32 0.31 0.31 0.34 0.38 0.38 0.35 0.33 0.30 0.29"}, "peaks_in_eV_(and_Mb)": {"r²SCAN, whole hole": "534.5 (0.76), 537.4 (1.38), 545.7 (0.38)", "r²SCAN, half a hole": "537.8 (1.67), 545.3 (0.46)", "LAK, whole hole": "537.4 (1.34), 545.7 (0.38)"}, "edge_eV": {"r²SCAN, whole hole": 532.84, "r²SCAN, half a hole": 532.83, "LAK, whole hole": 532.78}, "mean_energy_eV": {"r²SCAN, whole hole": 538.86, "r²SCAN, half a hole": 539.41, "LAK, whole hole": 538.84}}, "absorption_with_the_defect": {"cross-section_in_Mb_at_every_0.5_eV_from_528_eV": {"r²SCAN, whole hole": "0.00 0.00 0.00 0.00 0.00 0.00 0.02 0.06 0.14 0.28 0.42 0.53 0.61 0.66 0.72 0.81 0.96 1.03 1.07 1.14 1.06 0.96 0.93 0.86 0.73 0.55 0.42 0.39 0.36 0.33 0.34 0.35 0.35 0.37 0.38 0.38 0.38 0.36 0.35 0.32 0.31", "r²SCAN, half a hole": "0.00 0.00 0.00 0.00 0.01 0.02 0.05 0.09 0.16 0.26 0.39 0.51 0.56 0.58 0.54 0.64 0.88 0.96 1.06 1.20 1.22 1.19 1.22 1.24 1.10 0.82 0.66 0.56 0.46 0.43 0.45 0.46 0.46 0.46 0.46 0.45 0.44 0.42 0.40 0.37 0.34", "LAK, whole hole": "0.00 0.00 0.00 0.00 0.00 0.01 0.03 0.06 0.15 0.28 0.40 0.51 0.59 0.65 0.71 0.80 0.94 1.00 1.04 1.09 1.01 0.93 0.89 0.82 0.69 0.52 0.41 0.38 0.34 0.31 0.33 0.34 0.34 0.36 0.37 0.38 0.37 0.35 0.33 0.32 0.30"}, "peaks_in_eV_(and_Mb)": {"r²SCAN, whole hole": "537.5 (1.14), 545.3 (0.38)", "r²SCAN, half a hole": "534.4 (0.59), 537.8 (1.22), 539.4 (1.25)", "LAK, whole hole": "537.4 (1.09), 545.4 (0.38)"}, "edge_eV": {"r²SCAN, whole hole": 532.41, "r²SCAN, half a hole": 532.45, "LAK, whole hole": 532.37}, "mean_energy_eV": {"r²SCAN, whole hole": 538.92, "r²SCAN, half a hole": 539.34, "LAK, whole hole": 538.9}}, "change_from_the_perfect_film_eV": {"edge": {"r²SCAN, whole hole": -0.43, "r²SCAN, half a hole": -0.38, "LAK, whole hole": -0.4}, "mean energy": {"r²SCAN, whole hole": 0.05, "r²SCAN, half a hole": -0.07, "LAK, whole hole": 0.06}}, "run_times": ["r²SCAN ground state, with core levels and field gradients, in VASP, 2 runs (167 to 168 atoms): 411 to 610 s each on 16 vCPUs (Intel Xeon).", "r²SCAN single point with a core hole, and its absorption at that density, in VASP, 2 runs (167 to 168 atoms): 1,507 to 1,978 s each on 16 vCPUs (AMD EPYC).", "r²SCAN single point with half a core hole, and its absorption at that density, in VASP, 2 runs (167 to 168 atoms): 1,677 to 2,399 s each on 16 vCPUs (AMD EPYC).", "LAK single point with a core hole, and its absorption at that density, in VASP, 2 runs (167 to 168 atoms): 1,976 to 2,414 s each on 16 vCPUs (AMD EPYC).", "LAK ground state, with core levels and field gradients, in VASP, 2 runs (167 to 168 atoms): 666 to 759 s each on 16 vCPUs (Intel Xeon)."]}